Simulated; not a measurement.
{"molecule": "Ta(NEt)Br3", "what": "The cross section and rate for the ionisation of tribromo(ethylimido)tantalum by electrons, with its polarisability, in the gas", "formula": "C2H5Br3NTa", "ligands": {"NEt": "ethylimido"}, "about": "Each species is calculated as one molecule in vacuum, in its lowest form found. Molecules are chosen to fill series, and some have never been made.", "series": ["The ions of TaBr3X (X doubly bound), in the gas", "The ions of Ta(NEt)X3, in the gas"], "method": {"structure": "The lowest form found of the neutral, a singlet, from starts that the learned potential OrbMol-v2 proposed. It was relaxed in ωB97X-D3(BJ), in PySCF.", "cross_section": "The binary-encounter-Bethe (BEB) model of Kim and Rudd (Phys. Rev. A 50, 3954), a formula with no fitted constant, on the binding and kinetic energies of Hartree–Fock orbitals from PySCF 2.15.1. Those are in def2-TZVP. The level with the largest share (92%) of the orbital that ωB97X-D3(BJ)'s ion lacks is moved to ωB97M-V's vertical ionisation energy, as is any that lies above that, and the others keep Hartree–Fock's energies, which are often too deep. The rates depend strongly on those levels, so they're rougher than the peak. It's the total over all the ions that a collision gives, but leaves out excitation followed by autoionisation. Orbitals of like energies are listed together. Atoms beyond Ne have that basis uncontracted, and SBKJC core potentials, after Huo and Kim (Chem. Phys. Lett. 319, 576). Ionisation from those cores is left out.", "on_G₀W₀'s_levels": "The same sum, on ωB97X-D3(BJ)'s orbitals in that basis, with their binding energies from PySCF's G₀W₀ (density-fitted, by analytic continuation), and with no level moved. Each estimates a band of the photoelectron spectrum, without spin–orbit coupling, though beyond about 20 eV a real band often breaks up into satellites. Levels that DFT puts deeper than 40 eV only keep DFT's energies, and are marked so. A level's make-up is Löwdin's, in the free atoms' orbitals.", "dipole_and_polarisability": "ωB97M-V without its VV10 term, in PySCF, with all electrons in x2c-TZVPPall and diffuse functions. The polarisability is the electronic part alone, from the dipole in small static fields."}, "checks_against_measurements": ["On 1 measured peak cross section of a transition metal's compound, BEB on Hartree–Fock's levels is off by 0.30 Å² (2.0%), but that is too few to judge. BEB on G₀W₀'s levels is off by 9.7%.", "The rates, and the cross sections away from the peak, aren't checked.", "On 23 measured first photoelectron bands of transition metals' compounds (mostly closed shells), G₀W₀ is off by a mean of 0.25 eV (2.6%) and at most 0.7 eV, which passes the limit of 5% that was set beforehand. Their deeper levels aren't checked.", "On 16 measured polarisabilities (of hydrides, halides, three metallocenes and OsO4), ωB97M-V is off by a mean of 0.31 Å³ (3.6%), which passes the limit of 6% that was set beforehand, as do its trends. It had no case like this one, so this counts as unchecked."], "vertical_ionisation_energy_eV": {"ωB97M-V": 9.59, "PBE0-D3(BJ)": 9.3, "r²SCAN-D4": 9.11, "B2GP-PLYP-D3(BJ)": 9.72, "CCSD(T)": 9.76}, "Hartree–Fock_orbitals_[binding_eV,kinetic_eV,electrons]": [[10.6, 32.5, 4, "moved to the ionisation energy"], [11.4, 18.5, 2], [12.2, 19.9, 4], [12.3, 17.4, 2], [12.8, 20.9, 4], [13.4, 23.3, 4], [14.1, 20.6, 2], [14.5, 30.0, 4], [15.5, 36.4, 2], [17.2, 36.9, 2], [17.6, 25.4, 2], [22.5, 40.6, 2], [26.6, 42.5, 2], [28.2, 14.2, 6], [31.3, 47.3, 2], [51.8, 46.2, 6], [90.6, 35.9, 2], [306.2, 435.9, 4], [423.9, 602.0, 2]], "BEB_cross_section_Å²": {"10 eV": 0.115, "12 eV": 0.788, "15 eV": 3.63, "20 eV": 9.2, "30 eV": 16.3, "50 eV": 21.6, "70 eV": 22.4, "100 eV": 21.4, "200 eV": 16.6, "500 eV": 9.55, "1000 eV": 5.74}, "its_peak": {"eV": 68, "Å²": 22.4}, "BEB_rate_coefficient_for_Maxwellian_electrons_m³_per_s": {"kT = 2 eV": {"value": 5.7e-16, "with_the_methods'_highest_and_lowest_ionisation_energies": [5.4e-16, 6.8e-16]}, "kT = 3 eV": {"value": 4.8e-15, "with_the_methods'_highest_and_lowest_ionisation_energies": [4.7e-15, 5.4e-15]}, "kT = 5 eV": {"value": 3.2e-14, "with_the_methods'_highest_and_lowest_ionisation_energies": [3.1e-14, 3.4e-14]}, "kT = 10 eV": {"value": 1.6e-13, "with_the_methods'_highest_and_lowest_ionisation_energies": [1.6e-13, 1.7e-13]}}, "on_G₀W₀'s_levels": {"G₀W₀_levels_[binding_eV,kinetic_eV,electrons,make-up]": [[9.9, 33.8, 4, "44% Br 4p, 37% N 2p"], [10.7, 18.8, 2, "100% Br 4p"], [11.3, 20.5, 4, "82% Br 4p"], [11.4, 17.9, 2, "93% Br 4p"], [11.9, 21.2, 4, "64% Br 4p, 22% Ta 5d"], [12.4, 23.6, 4, "72% Br 4p"], [13.2, 26.5, 2, "47% Br 4p"], [13.5, 26.5, 2, "31% Br 4p, 31% C 2p"], [13.5, 29.7, 2, "42% C 2p, 31% H 1s"], [14.2, 37.3, 2, "55% C 2p, 23% N 2p"], [15.6, 37.2, 2, "39% C 2p, 29% N 2p"], [16.2, 25.9, 2, "59% C 2p, 25% H 1s"], [19.9, 41.6, 2, "27% H 1s, 25% C 2s"], [23.2, 43.5, 2, "37% C 2s, 23% H 1s"], [23.8, 14.4, 6, "91% Br 4s"], [26.6, 47.3, 2, "35% N 2s, 34% C 2s"], [46.6, 46.2, 6, "97% Ta 5p", "DFT's"], [80.9, 36.4, 2, "97% Ta 5s", "DFT's"], [280.2, 435.5, 4, "99% C 1s", "DFT's"], [392.6, 601.3, 2, "100% N 1s", "DFT's"]], "BEB_cross_section_Å²": {"10 eV": 0.035, "12 eV": 1.03, "15 eV": 4.87, "20 eV": 11.1, "30 eV": 18.9, "50 eV": 24.5, "70 eV": 25.1, "100 eV": 23.9, "200 eV": 18.3, "500 eV": 10.5, "1000 eV": 6.27}, "its_peak": {"eV": 66, "Å²": 25.2}, "BEB_rate_coefficient_for_Maxwellian_electrons_m³_per_s": {"kT = 2 eV": 7.1e-16, "kT = 3 eV": 6e-15, "kT = 5 eV": 3.9e-14, "kT = 10 eV": 1.9e-13}, "agreement": "Its first level, at 9.86 eV, is 2% above ωB97M-V's vertical ionisation energy without its spin–orbit shift. Its peak is 12% above that on Hartree–Fock's levels, and its rate at kT = 3 eV is 25% above theirs."}, "in_ωB97M-V": {"dipole_moment_D": 2.08, "mean_polarisability_Å³": 20.8}, "atoms_in_ωB97X-D3(BJ)_Å": "Ta 0.000 0.000 0.000; C 2.202 1.215 3.050; C 1.466 2.000 1.970; N 0.788 1.123 1.061; H 1.501 0.604 3.623; H 2.710 1.897 3.735; H 2.945 0.552 2.601; H 2.167 2.618 1.399; H 0.727 2.673 2.419; Br -2.381 0.514 0.073; Br 0.481 -2.224 0.867; Br 0.952 0.339 -2.217", "run_times": ["ωB97X-D3(BJ) relaxations of a neutral species, with its vibrations, and its single points in four functionals and with spin–orbit coupling, and its ions at that structure, its Hartree–Fock orbitals and its dipole in small fields, in PySCF (12 atoms): 2,137 s on 8 vCPUs (AMD EPYC).", "ωB97X-D3(BJ) single points of a neutral and its cation, with the neutral's Hartree–Fock orbitals and G0W0 levels, in PySCF (12 atoms): 401 s on 8 vCPUs (AMD EPYC)."]}